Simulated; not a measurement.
{"formula": "LiSrTiF6", "space_group": "Cc", "property": "relaxed structure and formation energy", "method": {"name": "r²SCAN+U (U = 1.4 eV on Ti)", "program": "dft", "known_error": "On oxides and halides with a U in our tests, it missed measured formation enthalpies by 0.03 eV per atom and volumes by 1% on average. Its competing phases and elements may have used any of our builds. Put on one zero, their energies agreed within 0.13 meV per atom in nine of ten, but about one magnetic run in fifty ended in another state."}, "notes": ["A learned potential took the relaxation's first steps, and DFT finished it. No distortion of lower symmetry was looked for, except any that an order of spins or orbitals brings, so the crystal may be unstable against one.", "The hull is built from a list of measured and predicted phases of these elements, in the same method. Most of those were relaxed by a learned potential and then loosely by DFT, which in a few left the potential's cell as it was.", "The energies of the metals with a U, and of O₂, F₂ and Cl₂, each have a shift that is fitted to measured formation enthalpies.", "In our tests on fluorides of Cr and Co, the method favoured the metal's higher valence by about 0.2 eV per metal atom, which bears on the energy above the hull.", "A label such as F1 counts that element's sites, in the structure's order.", "The formation energy is relative to bcc Li, fcc Sr (ferromagnetic in r²SCAN, unlike the real metal; the moments lower that metal by about 8 meV per Sr atom), Ti's fitted energy and F₂'s fitted energy.", "In our tests on five chlorides and bromides, the gap in r²SCAN with a U was up to 1.5 eV too narrow. We have tested no fluoride, whose gap may be several eV too narrow.", "r²SCAN+U can choose the wrong magnetic order, or give one to a crystal that really has none.", "A U can give moments to a compound with one d electron that really has none, as it does the metal SrVO₃, and VO₂, whose ions really pair.", "With a U, an order of the d orbitals can distort a crystal far more than it really does."], "caution": "Some of these results are doubtful; see the notes after them.", "values": {"formation_energy_eV_per_atom": -3.762, "energy_above_hull_meV_per_atom": 18, "band_gap_eV": 2.1, "gap_is_direct": true, "least_direct_gap_eV": 2.1, "density_g_per_cm3": 3.43, "volume_Å3_per_atom": 13.81, "magnetic_order": "ferromagnetic", "kind_of_order_is_decided_in_this_method": false, "net_moment_μB_per_formula_unit": 1.0, "dimensions_of_bonding": 3, "is_polar": true, "nearest_neighbours_Å": {"Ti–F": 1.94, "Li–F": 2.0, "Sr–F": 2.42}, "neighbours": {"Li": "6 F (4 at 2.00, 1 at 2.06 and 1 at 2.08 Å) [LiF₆ octahedron, angles 79 to 95°]", "Sr": "6 F (2 at 2.42, 2 at 2.43 and 2 at 2.46 Å) [SrF₆ octahedron, angles 85 to 95°]", "Ti": "6 F at 1.94 to 2.01 Å [TiF₆ octahedron, angles 82 to 94°]", "F1, F2, F3, F4, F5 and F6": "1 Ti at 1.94 to 2.01 Å, 1 Li at 2.00 to 2.08 Å and 1 Sr at 2.42 to 2.46 Å"}, "shortest_distances_of_other_pairs_Å": {"Li–Ti": 2.99, "Li–Sr": 3.96, "Sr–Ti": 3.98}, "lowest_mixture_of_other_formulas": [{"formula": "Sr2TiF7", "space_group": "P2_1/c", "share_of_atoms": 0.556, "formation_energy_eV_per_atom": -4.049, "structure_is_by_analogy": true}, {"formula": "LiTiF4", "space_group": "Cmmm", "share_of_atoms": 0.333, "formation_energy_eV_per_atom": -3.531, "structure_is_by_analogy": true}, {"formula": "LiF", "space_group": "Fm-3m", "share_of_atoms": 0.111, "formation_energy_eV_per_atom": -3.182, "structure_is_from": "the Materials Project"}], "energy_above_that_mixture_meV_per_atom": 18}, "structure": {"cell": {"a": 5.27, "b": 9.037, "c": 10.442, "beta": 90.26}, "sites": [["Li", "4a", 0, 0.1698, 0], ["Sr", "4a", 0.0103, 0.4991, 0.2497], ["Ti", "4a", 0.0074, 0.1662, 0.4999], ["F", "4a", 0.1443, 0.0062, 0.6031], ["F", "4a", 0.1877, 0.3158, 0.6079], ["F", "4a", 0.1916, 0.3183, 0.1046], ["F", "4a", 0.3204, 0.1779, 0.394], ["F", "4a", 0.3334, 0.1874, 0.8961], ["F", "4a", 0.3714, 0.4984, 0.3939]], "relaxed_in": "r²SCAN+U (U = 1.4 eV on Ti)", "before_relaxation": {"source": "a calculated one from the Materials Project", "space_group": "P-31c", "cell": {"a": 5.33, "c": 10.534}, "sites": [["Li", "2c", "1/3", "2/3", 0.25], ["Sr", "2b", 0, 0, 0], ["Ti", "2d", "2/3", "1/3", 0.25], ["F", "12i", 0.0124, 0.3696, 0.6437]]}}, "notes_on_the_results": {"notes": ["The lowest orders that were compared lie within 1 meV per magnetic atom of each other, so in this method the crystal would order only below about 10 K, if at all, unless other pairs of spins couple more strongly.", "The crystal's relaxation began in space group P-31c with 18 atoms in the primitive cell, and didn't keep that symmetry.", "Through its 6 F, Li shares edges with 3 Ti, and corners with 6 Sr. Through its 6 F, Sr shares corners with 6 Li and 6 Ti. Through its 6 F, Ti shares edges with 3 Li, and corners with 6 Sr.", "No other structure of this formula was found to lie lower.", "The magnetic order is undecided, since the lowest states are too close to rank with confidence.", "Occupations of the d shells' natural orbitals, out of 1 for each spin, with U = 1.4 eV on Ti: Ti, majority 0.99, 0.20, 0.17, 0.10 × 2 and minority 0.18, 0.16, 0.09 × 2, 0.07.", "The electrons with a U may settle in several states, and this is the lowest that a search found in this cell. The orbitals with a U have less symmetry than the starting structure, and the atoms were free to follow.", "The band gap is direct, at the zone-boundary point k = (0.5, 0.5, 0). Both edges of the gap belong to the majority spin. The valence bands are as high at Γ, to within 0.01 eV. The conduction bands are as low at a point near k = (0.37, 0.78, 0.25), to within 0.01 eV. Here k is in the reciprocal axes of the conventional cell."]}, "run_times": {"relaxation_and_ground_state": ["The learned potential PET-MAD, first guess at the structure, which DFT may not use (18 atoms): 15 s on 4 vCPUs (AMD EPYC).", "r²SCAN+U single point (18 atoms, 48 k-points, spin-polarised): 2.2 min on 4 vCPUs (Intel Xeon).", "r²SCAN+U search for the lowest filling of the orbitals, 3 runs (18 atoms, 12 k-points, spin-polarised, light settings): 64 s to 6.8 min each on 4 vCPUs (Intel Xeon), summing to 10 min.", "r²SCAN+U single point, 14 runs (18 atoms): from 25 s to 3.5 min (both of those: 48 k-points, spin-polarised) on 4 vCPUs (Intel Xeon), summing to 17 min.", "r²SCAN+U single point, 12 runs (spin-polarised): from 16 s (36 atoms, 24 k-points, light settings) to 3.1 min (72 atoms, 36 k-points) on 16 vCPUs, summing to 9.1 min.", "r²SCAN+U relaxation, 5 runs (18 atoms, spin-polarised): from 49 s (144 k-points, 2 steps) to 97 s (48 k-points, 13 steps) on 16 vCPUs (Intel Xeon), summing to 5.7 min.", "r²SCAN+U single point with band energies, 2 runs (18 atoms, 144 k-points, spin-polarised): 41 s (bands at 74 k-points) and 55 s (bands at 71 k-points) on 16 vCPUs (Intel Xeon).", "Together these used 6.3 vCPU-hours."]}}